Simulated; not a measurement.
{"formula": "C10H8Br2CdN2", "space_group": "C2/c", "property": "Bader charges", "method": {"name": "r²SCAN+rVV10, with Bader's analysis of the density", "program": "our DFT code", "known_error": "In our tests on over 100 crystals, our DFT code's and VASP's mean charges of an element differed by 0.01 e in the median, and by about 0.3 e at most, in perchlorates, where our DFT code's match a calculation with all the electrons."}, "notes": ["Sites are numbered by element in the order of the structure's list, and are given only where an element's atoms differ by 0.05 e or more.", "A Bader charge is not an oxidation state: in a salt it's usually smaller, and in an alloy it also counts how the atoms share the space.", "Our own script averages the atoms' charges, and gives any maximum of the density on a bond between two like atoms of a non-metal or metalloid to those atoms.", "The remaining notes are on the crystal's structure and ground state.", "The gap in r²SCAN+rVV10 is typically 20 to 30% too narrow, by our tests."], "structure": {"cell": {"a": 16.787, "b": 9.587, "c": 7.203, "beta": 106.9}, "sites": [["N", "8f", 0.0736, 0.2098, 0.3925], ["H", "8f", 0.0601, 0.138, 0.828], ["H", "8f", 0.1703, 0.3192, 0.5739], ["H", "8f", 0.1997, 0.126, 0.0594], ["H", "8f", 0.2584, 0.1068, 0.6884], ["Cd", "4e", 0, 0.4099, 0.25], ["C", "8f", 0.0416, 0.0856, 0.3224], ["C", "8f", 0.0857, 0.0375, 0.8831], ["C", "8f", 0.149, 0.2157, 0.5211], ["C", "8f", 0.1645, 0.0309, 0.0137], ["C", "8f", 0.1973, 0.098, 0.5843], ["Br", "8f", 0.1019, 0.4068, 0.9912]], "relaxed_in": "r²SCAN+rVV10", "starting_structure": "a measured one from the Crystallography Open Database"}, "values": {"mean_charges_e": {"N": -1.33, "H": 0.09, "Cd": 1.15, "C": 0.2, "Br": -0.63}, "charges_of_unlike_sites_e": {"C1": 0.54, "C2": -0.02, "C3": 0.54, "C4": -0.02, "C5": -0.03}, "mean_basin_volumes_Å3": {"N": 14.0, "H": 6.6, "Cd": 16.5, "C": 10.2, "Br": 38.7}}, "ground_state": {"method": "r²SCAN+rVV10", "program": "our DFT code", "energy_above_hull_meV_per_atom": 190, "magnetic_order": "none"}, "run_times": {"this_property": ["Our DFT code, r²SCAN+rVV10 single point with Bader charges (46 atoms, 75 k-points): 21 s on 16 vCPUs (AMD EPYC)."]}}